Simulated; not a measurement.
{"formula": "SiSe2", "space_group": "I4/mcm", "property": "point defect", "of": {"defect": "Mn on Si's site"}, "method": {"name": "r²SCAN+rVV10 supercell at one k-point, searched from several starting structures in PBEsol, corrected for its size, and set against HSE06's band edges", "program": "VASP 6.6.1, with our DFT code for the band edges and the permittivity, and pydefect 0.10.1 for the correction", "known_error": "Twenty-nine levels of Ti to Cu, nearly all in tetrahedral semiconductors, were 0.2 eV from measured ones on average, but both in gaps of over 3.5 eV were 0.8 too high; formation energies were 0.5 eV off for Schottky and Frenkel pairs, nearly all in halides, and a like calculation of neutral oxygen vacancies was 0.8 eV off."}, "notes": ["Charges from +3 to −3 were calculated, in a supercell of 48 atoms whose images lie 11.8 Å apart. There, at one mean-value k-point, away from Γ, VASP relaxed 32 defect structures with PBEsol, and then, with r²SCAN+rVV10, the best at each charge that the defect held. A relaxation stops, often at its first step in the second functional, once it is predicted to gain under 4 meV more in the first or 8 meV in the second, and that gain is counted. One that runs out of steps may have up to 50 meV left. The size correction (after Kumagai and Oba) uses a static permittivity of 4.2 to 9.0 by axis.", "The remaining notes are on the crystal's structure and ground state.", "The gap in r²SCAN+rVV10 is typically 20 to 30% too narrow, by our tests."], "caution": "Some of these results are doubtful; see the notes after them.", "structure": {"cell": {"a": 7.822, "c": 5.91}, "sites": [["Si", "4b", 0, 0.5, 0.25], ["Se", "8h", 0.1573, 0.6573, 0]], "relaxed_in": "r²SCAN+rVV10", "starting_structure": "a calculated one from the Materials Project"}, "values": {"host_band_gap_eV": 2.5, "stable_charges": [0, -1, -2], "further_charges_may_be_stable": true, "transition_levels": [{"charges": "0/-1", "above_valence_band_eV": 1.1, "below_conduction_band_eV": 1.41}, {"charges": "-1/-2", "above_valence_band_eV": 2.38, "below_conduction_band_eV": 0.12}], "formation_energy_with_fermi_level_at_valence_band_top_eV": {"0": 1.37, "-1": 2.47, "-2": 4.85}, "formation_energy_with_fermi_level_in_mid_gap_eV": 1.22, "growth_for_these_energies": {"favours_the_defect": "most", "chemical_potentials_from_elements_at_0_K_eV": {"Mn": -1.76, "Si": -1.12}, "in_equilibrium_with": ["solid MnSe₂ (structure by analogy)"]}, "unpaired_electrons": {"0": 3, "-1": 4, "-2": 5}, "capture_of_a_carrier": {"charge_before": 0, "captures": "electron", "zero_phonon_line_eV": 1.41, "relaxation_energy_eV": 0.43, "mean_phonon_energy_meV": 24, "huang_rhys_factor": 17.9, "classical_barrier_to_nonradiative_capture_eV": 0.54, "emission_peak_if_radiative_eV": 0.97, "emission_width_at_300_K_eV": 0.37}}, "ground_state": {"method": "r²SCAN+rVV10", "program": "our DFT code", "energy_above_hull_meV_per_atom": 30, "magnetic_order": "none"}, "notes_on_the_results": {"notes": ["Aligned by the mean electrostatic potential, HSE06's valence-band top lies 0.35 eV below r²SCAN+rVV10's, and its conduction-band bottom 0.25 eV above r²SCAN+rVV10's, whose gap is 1.90 eV with the supercell's settings. Unless it is said below, a deep level stays put while those edges move, so its depth changes by that edge's shift.", "At a charge of 0, with three unpaired electrons and 88% of the atoms' spin on one Mn, it has 4 Se at 2.34 Å, where Si had 4 Se at 2.28 Å. At a charge of −1, with four unpaired electrons and 96% of the atoms' spin on one Mn, it has 4 Se at 2.41 Å, where Si had 4 Se at 2.28 Å. At a charge of −2, with five unpaired electrons and 96% of the atoms' spin on one Mn, it has 4 Se at 2.51 Å and 2 Si at 2.91 Å, where Si had 4 Se at 2.28 Å and 2 Si at 2.95 Å.", "At a charge of 0 the defect can capture an electron from the conduction-band bottom, which frees 1.41 eV. The atoms then move, by 7.0 amu^½ Å in mass-weighted distance, and give 0.43 eV to phonons, so the emission peaks at 0.97 eV. Of that relaxation, 0.07 eV is the correction for the cell's size, mostly for the ions' polarisation beyond it. The motion and its forces are only those within the cell. By the forces that set off that motion, the phonons' mean energy is 24 meV, and so the Huang–Rhys factor is 18. That makes the band 0.24 eV wide at half its height in the cold, and 0.37 eV at 300 K. The two states' parabolas cross 0.54 eV up, which is the classical barrier to capture without light. Any error in HSE06's gap passes into these energies. Stiff modes rule the phonons' mean energy, so the Huang–Rhys factor is a lower bound. This isn't the light of a transition within Mn's own d or f shells, which wasn't calculated. In our tests in GaN, this method's emission peaks were 0.15 to 0.9 eV too low.", "Where Mn has a partly filled d or f shell, its levels are less sure, since r²SCAN misplaces such a shell. At a charge of +1 a state with four unpaired electrons lay lowest in PBEsol, but had some of its charge in a band. So the one that was kept, with no unpaired electrons, may be an excited state, and that charge more stable than it seems. That near the conduction-band bottom, and at so high a charge, (−1/−2) may not lie in the gap at all, given the error of the correction for the cell's size.", "With the Fermi level at the valence-band top, the formation energy is 2.60 eV at a charge of +1. By these runs that charge is never stable, and in a larger cell the defect may not keep it.", "Elemental Mn is taken as antiferromagnetic, body-centred cubic δ-Mn. That came out below α-Mn, the real form at room temperature, in the collinear magnetic orders that we calculated. With the Fermi level less than 0.08 eV below the conduction-band bottom its energy is below zero, so it would form until it had pushed the Fermi level back.", "The level (−1/−2) lies inside r²SCAN's own conduction band, and would leave the gap if it moved with that edge to HSE06's. Only the nearest neighbours are listed, so longer bonds may be left out. HSE06 often makes so wide a gap too narrow, by a few tenths of an eV or, in the widest, by over 2 eV, so levels may lie further from one edge or both than is given, and one just inside the true gap may be missed. The edges' error also passes into the formation energies of charged states, and of those with a shallow or localised carrier.", "The remaining notes are on the crystal's structure and ground state.", "The crystal lies 30 meV per atom above another structure of this formula, one built by analogy with a form of SiS₂, in space group P2_1/c, whose strongest bonds, judged by their lengths, form layers."]}, "run_times": {"this_property": ["Our DFT code, r²SCAN single point, 2 runs (6 atoms): 5 s (45 k-points) and 7 s (256 k-points) on 4 vCPUs (AMD EPYC).", "Our DFT code, r²SCAN single point with band energies, 3 runs (6 atoms, 45 k-points): from 5 s (bands at 25 k-points) to 10 s (bands at 60 k-points) on 4 vCPUs (AMD EPYC), summing to 22 s.", "Our DFT code, HSE06 single point with band energies (6 atoms, 45 k-points, bands at 3 k-points): 19 s on 16 vCPUs (Intel Xeon).", "Our DFT code, r²SCAN single point with band energies (6 atoms, 5×5×5 k-mesh, bands at 4 k-points): 5 s on 4 vCPUs (Intel Xeon).", "Our DFT code, r²SCAN DFPT Γ-point phonons, permittivity and Born charges with their ground state (6 atoms, 96 k-points, further k-points of its own for the field's response): 21 s on 16 vCPUs (Intel Xeon).", "pydefect, finite-size charge corrections, 33 runs: 1 to 3 s each on 4 vCPUs, summing to 66 s.", "Its runs, timed or not, include those on the perfect crystal, and any on an element, but not those behind its hull of competing phases."]}}